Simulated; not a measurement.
{"formula": "SrNb2O4", "space_group": "Pbcm", "property": "point defect", "of": {"defect": "interstitial H"}, "method": {"name": "DD-RSH-CAM supercell at one k-point, with the atoms held where r²SCAN left them after a search in PBEsol, and corrected for its size", "program": "VASP 6.6.1, with our DFT code for the band gap and the permittivities, and pydefect 0.10.1 for the correction", "known_error": "Hydrogen's levels were 0.13 eV from measured ones on average in eight semiconductors."}, "notes": ["Charges from +1 to −1 were calculated, in a supercell of 112 atoms whose images lie 11.8 Å apart. There, at one mean-value k-point, away from Γ, VASP relaxed 13 defect structures with PBEsol, and then, with r²SCAN, the best at each charge that the defect held. A relaxation stops, often at its first step in the second functional, once it is predicted to gain under 4 meV more in the first or 8 meV in the second, and that gain is counted. One that runs out of steps may have up to 50 meV left. The size correction (after Kumagai and Oba) uses a static permittivity of 8.0 to 14.1 by axis.", "VASP then ran DD-RSH-CAM on three of the defect's structures and on the perfect cell, with the atoms held. Those are the states that were stable in r²SCAN or might become so, and the hybrid hasn't tested any other charge. The valence-band top is the perfect cell's highest level, moved by r²SCAN's step from its k-point to the true top, and the gap of 2.1 eV is DD-RSH-CAM's by our DFT code. DD-RSH-CAM's share of exact exchange falls from 100% at short range to 13% at long range, which is the inverse of the crystal's electronic permittivity, and is half way between at 0.3 Å. Where a band edge is made of d levels whose shell isn't full, DD-RSH-CAM's gap can be far too wide: by 1 to 3 eV in the monoxides from MnO to NiO (Liu et al., 2020, J. Phys.: Condens. Matter 32, 015502). In our tests it is 0.7 eV too wide in TiO₂, whose shell is empty, and in LiCoO₂, whose cobalt has no moment, it is 6.5 eV where HSE06 gives 4.2.", "Only its likeliest places were calculated, so a lower one may have been missed. Only the nearest neighbours are listed, so longer bonds may be left out.", "The remaining notes are on the crystal's structure and ground state.", "The gap in r²SCAN is typically 20 to 30% too narrow, by our tests."], "values": {"host_band_gap_eV": 2.06, "stable_charges": [1, -1], "transition_levels": [{"charges": "+1/-1", "above_valence_band_eV": 0.53, "below_conduction_band_eV": 1.52}]}, "structure": {"cell": {"a": 5.092, "b": 12.537, "c": 5.879}, "sites": [["Sr", "4d", 0.1987, 0.0036, 0.25], ["Nb", "4c", 0.3454, 0.25, 0], ["Nb", "4d", 0.1572, 0.7472, 0.25], ["O", "4d", 0.4876, 0.6461, 0.25], ["O", "4d", 0.4886, 0.8507, 0.25], ["O", "8e", 0.0093, 0.1445, 0.5044]], "relaxed_in": "r²SCAN", "starting_structure": "a calculated one from the Materials Project"}, "ground_state": {"method": "r²SCAN", "program": "our DFT code", "energy_above_hull_meV_per_atom": 0, "magnetic_order": "none"}, "notes_on_the_results": {"notes": ["As the Fermi level rises through the gap, the defect's charge goes from +1 to −1. (+1/−1) lies 0.53 eV above the valence-band top and 1.52 eV below the conduction-band bottom. It takes more than one electron at once (negative U), and there the charge 0 lies 0.47 eV higher by a hydrogen-like estimate.", "Counting from the valence-band top, the study from r²SCAN's energies, in HSE06's gap of 1.9 eV, has (+1/−1) at 0.30 eV. That puts (+1/−1) 1.60 eV below HSE06's conduction-band bottom.", "At a charge of +1, it has 3 Nb at 1.77 Å. At a charge of −1, it has 4 O at 2.33 to 2.62 Å and 3 Sr at 2.35 to 2.45 Å."]}, "run_times": {"this_property": ["Our DFT code, r²SCAN DFPT permittivity and Born charges with their ground state (28 atoms, 48 k-points, further k-points of its own for the field's response): 58 s on 16 vCPUs (AMD EPYC).", "Our DFT code, RPA@r²SCAN dielectric matrix at one q-point with its ground state (28 atoms, 2 k-points, 1,565 empty bands, 150 eV screening cutoff): 53 s on 16 vCPUs (AMD EPYC).", "Our DFT code, DD-RSH-CAM single point (28 atoms, 64 k-points): 3.8 min on 32 vCPUs (AMD EPYC).", "Our DFT code, DD-RSH-CAM's screened stand-in single point with band energies (28 atoms, 64 k-points, bands at 3 k-points): 3.8 min on 32 vCPUs (AMD EPYC).", "Our DFT code, r²SCAN single point (28 atoms, 24 k-points): 16 s on 4 vCPUs (Intel Xeon 6975P-C).", "Our DFT code, HSE06 single point with band energies (28 atoms, 64 k-points, bands at 3 k-points): 2.8 min on 32 vCPUs (AMD EPYC).", "Our DFT code, r²SCAN single point with band energies (28 atoms, 64 k-points, bands at 4 k-points): 27 s on 4 vCPUs (AMD EPYC).", "Our DFT code, r²SCAN DFPT Γ-point phonons, permittivity and Born charges with their ground state (28 atoms, 48 k-points, further k-points of its own for the field's response): 2.4 min on 16 vCPUs (AMD EPYC).", "pydefect, finite-size charge corrections, 23 runs: 2 to 4 s each on 4 vCPUs, summing to 61 s.", "Its runs, timed or not, include those on the perfect crystal, and the semilocal search for the defect's structures."]}}